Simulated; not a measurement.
{"material": "amorphous W₆₄N₃₆", "nominal_atomic_percent": {"N": 36.0, "W": 64.0}, "how_its_cells_were_made": "The learned potential PET-MAD-S 1.6 cooled 6 melts of about 100 atoms (starting temperature 4200 to 4500 K) at 92 to 98 K/ps, with its pressure corrected to DFT's, to 45% of their starting temperature, and then to 300 K in a few ps. VASP, in r²SCAN at one k-point, without spin, then relaxed each glass's atoms and volume at 0 K. Springs keep nitrogen atoms from pairing while a cell is hot, so a real melt might lose that nitrogen as gas. So fast a quench leaves more disorder than a real glass has, and the composition may really crystallise or unmix.", "cell": "Number 4 of 6. One cell's values scatter about the glass's.", "atoms_in_the_cell": {"N": 36, "W": 64}, "structure": {"method": "A learned potential's quench, relaxed in r²SCAN by VASP.", "cubic_cell_side_angstrom": 10.92, "positions_angstrom": {"N": [[0.64, 10.1, 6.57], [1.55, 2.08, 3.78], [1.21, 9.94, 3.27], [1.9, 10.72, 10.01], [7.62, 5.36, 6.17], [6.24, 2.18, 10.17], [6.71, 6.25, 9.51], [2.1, 6.29, 3.59], [8.89, 10.17, 6.73], [10.06, 0.51, 4.64], [9.5, 2.94, 5.83], [2.65, 3.43, 0.12], [4.22, 7.98, 4.24], [9.39, 2.05, 2.05], [2.74, 9.95, 5.5], [4.63, 5.67, 6.01], [7.66, 7.87, 5.44], [1.29, 1.67, 6.5], [2.95, 0.94, 1.51], [10.02, 7.68, 4.5], [2.11, 5.39, 8.23], [4.38, 8.46, 7.18], [1.12, 2.46, 8.98], [3.89, 7.03, 9.68], [6.28, 6.42, 3.77], [6.8, 1.46, 7.26], [9.86, 9.27, 0.52], [2.02, 4.37, 5.65], [6.05, 3.46, 4.99], [3.72, 3.47, 8.69], [2.18, 7.36, 5.99], [9.31, 3.96, 8.84], [1.55, 5.84, 10.8], [6.2, 3.89, 8.21], [10.17, 5.31, 1.41], [10.36, 6.71, 7.7]], "W": [[4.02, 4.11, 1.55], [3.57, 1.66, 3.41], [5.74, 8.21, 2.75], [4.42, 10.06, 4.37], [10.36, 8.87, 7.48], [4.24, 6.0, 3.51], [9.29, 6.43, 5.96], [1.17, 0.33, 4.79], [3.79, 10.83, 9.17], [10.27, 2.46, 10.16], [9.66, 0.43, 0.69], [2.26, 9.07, 7.34], [5.75, 9.62, 0.39], [0.8, 8.91, 1.65], [2.22, 8.33, 4.1], [4.9, 2.21, 7.96], [5.43, 10.13, 7.03], [1.78, 1.61, 10.88], [4.82, 1.51, 0.62], [8.75, 6.68, 8.95], [4.13, 3.68, 5.31], [9.16, 0.25, 8.54], [0.3, 9.37, 9.89], [3.45, 9.97, 1.86], [6.55, 0.18, 9.24], [6.04, 0.24, 2.54], [9.05, 4.01, 2.66], [10.83, 4.25, 5.11], [8.91, 4.65, 10.81], [6.73, 5.24, 2.09], [10.42, 2.63, 7.61], [8.2, 9.42, 1.94], [8.57, 1.18, 6.07], [9.75, 7.21, 0.76], [5.66, 7.5, 5.61], [2.19, 6.71, 1.58], [8.37, 0.98, 3.4], [2.86, 8.73, 10.36], [7.2, 9.76, 4.74], [0.95, 4.16, 1.08], [3.7, 6.63, 7.55], [3.32, 4.98, 9.9], [1.04, 0.49, 8.21], [6.01, 4.37, 10.38], [8.3, 9.11, 10.0], [4.58, 6.81, 0.7], [5.51, 8.24, 9.11], [7.66, 2.29, 0.81], [3.33, 0.94, 6.33], [7.74, 2.73, 8.8], [2.08, 4.18, 3.48], [10.84, 6.24, 3.17], [0.72, 6.89, 9.36], [5.99, 1.4, 5.3], [6.34, 5.75, 7.64], [7.61, 8.68, 7.36], [2.21, 3.29, 7.35], [0.44, 2.0, 2.16], [8.21, 7.22, 3.46], [10.05, 9.53, 3.83], [1.05, 5.98, 6.68], [7.17, 7.06, 0.37], [7.97, 3.88, 5.01], [6.05, 2.96, 3.01]]}}, "density": {"method": "The volume that VASP's r²SCAN gave after the learned potential's quench.", "known_error": "Against 31 measured amorphous metals it was 3% high on average, and its root-mean-square error in a change was 9%.", "g_per_cm3": 15.6}, "resistivity": {"method": "Calculated by the Kubo–Greenwood formula, in r²SCAN without spin, by our plane-wave PAW DFT code, at 500 eV on a shifted 3×3×3 mesh. The formula's delta function is broadened to a half-width of 0.1 eV at 1/e of its height. The conductivity is averaged over the axes. The structure is VASP's relaxed one, with no thermal motion, so the temperature enters only by the Fermi function. Spin–orbit coupling, localisation beyond the cell, and a real sample's impurities, voids and surfaces are left out.", "known_error": "It narrowly missed our bar on 93 measured amorphous metals with under 40% of Mn, Fe and Co. It was about 10% low on average, and the root-mean-square error of the logarithm was 26% (32% among films), against 53% for one constant. By a split made afterwards, the 71 that are based on transition metals give 21% against 28%, with 83% of clearly different pairs in the right order, where our bar is 85%. All ten that measure over 300 µΩ cm came out at 0.4 to 0.7 of that. Only one of the 93 held nitrogen, and none was a boride or phosphide of an early transition metal.", "cautions": ["Some of these results are doubtful; see the notes after them."], "at_300_k_microohm_cm": 248.0, "at_other_broadenings_microohm_cm": {"0.05 eV": 278.0, "0.2 eV": 237.0, "0.4 eV": 214.0}, "notes_on_the_results": {"cautions": ["In this cell, the program found no broadening at which the conductivity is level at 300 K.", "The ten checked alloys that were calculated at over 200 µΩ cm came out at 0.5 to 1.4 of their measured values, and mostly too low."]}}, "density_of_states": {"method": "Our sums over the same levels, in r²SCAN without spin, by our plane-wave PAW DFT code, each broadened by exp(−x²/s²) with s = 0.15 eV, and counting both spins.", "known_error": "It wasn't checked against measurements. A measured Sommerfeld coefficient is larger than the bare one, by the electrons' coupling to vibrations and spins.", "at_the_fermi_level_per_ev_and_atom": 0.4}, "run_times": ["r²SCAN ground state and Kubo–Greenwood sums in our DFT code (100 atoms): 129 s on 16 vCPUs (AMD EPYC)."]}